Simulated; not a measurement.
{"series": "Permittivity and gap: rutile TiO₂ with 1 Sn for Ti in 8 formula units, as a (110) film under biaxial strain", "what_changes": "the strain", "about": "These values are gathered from the members' own records, and the series may have further members that aren't given here. A pair of members is compared in the methods that have both. The methods disagree on it if two put it in opposite orders, each by more than any stated margin, and it's otherwise too close to tell if one is within that margin. Signs are counted likewise. A percentage is null where the mean size is within the margin. Agreement between methods doesn't show that they're right.", "quantities": [{"quantity": "1000 over the static permittivity normal to the film", "methods_and_checks": ["DFT in VASP at 0 K, in small ordered cells, from structures that the learned potential PET-MAD proposed. Each functional has its own relaxations. A ferroelectric cell's permittivity is that of one frozen domain. So a dopant or strain that makes it more polar can lower it here, and yet raise it at room temperature, by bringing the Curie point nearer. No such permittivity has a check against measurements. Of the checks against measurements that bear on such cells, r²SCAN+rVV10 passed 1 and missed 4, as the members' records say. It missed the check of changes with doping and alloying. A doped cell is one arrangement in one shape of cell, either of which can decide the sign of a change. Undoped rutile TiO₂ is much too soft here. Its permittivity in r²SCAN+rVV10 is about 270 along a and 440 along c, against a measured 90 and 167 at room temperature, and 115 and 251 at 4 K (Samara and Peercy). So it probably turns polar too readily with strain or dopants. In PBEsol even the stress-free crystal distorts, by its vibration at (½, ½, ¼), which the real one doesn't."], "agreement": {"margin": 0.4, "all methods": {"on_each_pair's_order": {"agree": 2, "disagree": 1}}, "PBEsol against r²SCAN+rVV10": {"on_each_pair's_order": {"agree": 3, "disagree": 0}, "mean_difference": 0.133, "mean_absolute_difference_as_percent_of_the_mean_size": 12.1}}}, {"quantity": "1000 over the mean static permittivity", "methods_and_checks": ["DFT in VASP at 0 K, in small ordered cells, from structures that the learned potential PET-MAD proposed. Each functional has its own relaxations. A ferroelectric cell's permittivity is that of one frozen domain. So a dopant or strain that makes it more polar can lower it here, and yet raise it at room temperature, by bringing the Curie point nearer. No such permittivity has a check against measurements. Of the checks against measurements that bear on such cells, r²SCAN+rVV10 passed 1 and missed 4, as the members' records say. It missed the check of changes with doping and alloying. A doped cell is one arrangement in one shape of cell, either of which can decide the sign of a change. Undoped rutile TiO₂ is much too soft here. Its permittivity in r²SCAN+rVV10 is about 270 along a and 440 along c, against a measured 90 and 167 at room temperature, and 115 and 251 at 4 K (Samara and Peercy). So it probably turns polar too readily with strain or dopants. In PBEsol even the stress-free crystal distorts, by its vibration at (½, ½, ¼), which the real one doesn't."]}, {"quantity": "the permittivity between fields of ±1 MV/cm normal to the film", "methods_and_checks": ["DFT in VASP at 0 K, in small ordered cells, from structures that the learned potential PET-MAD proposed. Each functional has its own relaxations. Of the checks against measurements that bear on such cells, r²SCAN+rVV10 passed none and missed 1, as the members' records say. A doped cell is one arrangement in one shape of cell, either of which can decide the sign of a change."], "agreement": {"margin": 4.6, "all methods": {"on_each_pair's_order": {"agree": 1, "disagree": 2}}, "PBEsol against r²SCAN+rVV10": {"on_each_pair's_order": {"agree": 2, "disagree": 1}, "mean_difference": -5.53, "mean_absolute_difference_as_percent_of_the_mean_size": 11.9}}}, {"quantity": "the gap, in eV", "methods_and_checks": ["DFT in VASP at 0 K, in small ordered cells, from structures that the learned potential PET-MAD proposed. Each functional has its own relaxations, but for the hybrids and any G₀W₀, which are on the r²SCAN+rVV10 structures. Of the checks against measurements that bear on such cells, HSE06 passed 1 and missed none, as the members' records say. A doped cell is one arrangement in one shape of cell, either of which can decide the sign of a change."], "agreement": {"margin": 0.02, "all methods": {"on_each_pair's_order": {"agree": 2, "disagree": 0, "too_close_to_tell": 1}}, "PBEsol against r²SCAN+rVV10": {"on_each_pair's_order": {"agree": 2, "disagree": 0, "too_close_to_tell": 1}, "mean_difference": -0.38, "mean_absolute_difference_as_percent_of_the_mean_size": 16.3}, "HSE06 against r²SCAN+rVV10": {"on_each_pair's_order": {"agree": 3, "disagree": 0}, "mean_difference": 1.24, "mean_absolute_difference_as_percent_of_the_mean_size": 53.2}, "dielectric-dependent hybrid against r²SCAN+rVV10": {"on_each_pair's_order": {"agree": 3, "disagree": 0}, "mean_difference": 0.953, "mean_absolute_difference_as_percent_of_the_mean_size": 41.0}}}]}